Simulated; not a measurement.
{"formula": "CoRh12Pt3", "space_group": "P4/mmm", "property": "magnetic ground state among collinear orders", "method": {"name": "r²SCAN", "program": "dft", "known_error": "On metals of V to Ni other than oxides and halides in our tests, it told rightly whether a magnet has a net moment or is an antiferromagnet in 82 of 96, made strong magnets' net moments 14% too large on average, and gave moments to 13 of 22 that have no magnetic order. Its competing phases and elements may have used any of our builds. Put on one zero, their energies agreed within 0.13 meV per atom in nine of ten, but about one magnetic run in fifty ended in another state."}, "notes": ["The moments are spins alone, and a site's is that within a sphere whose radius is about 0.4 of its atom's shortest bond.", "A label such as Rh1 counts that element's sites, in the structure's order.", "The values with spin–orbit coupling rest on a further run, with no atom moved and the spins started along c. All the others leave it out.", "r²SCAN puts the magnetic metals Cr, Fe and Co too low in energy beside many of their compounds, so one that has been made can seem unstable, most of all where that element is among its competing phases.", "Plain r²SCAN's moments in the antiferromagnetic metals that we tested were about right where the measured ones are large, but 1 to 2 μB too high where those are about 2 μB or less. Plain r²SCAN also gives moments, small or large, to many metals that have no magnetic order."], "caution": "Some of these results are doubtful; see the notes after them.", "structure": {"cell": {"a": 3.822, "c": 15.233}, "sites": [["Co", "1a", 0, 0, 0], ["Rh", "1c", 0.5, 0.5, 0], ["Rh", "1d", 0.5, 0.5, 0.5], ["Rh", "2h", 0.5, 0.5, 0.2473], ["Rh", "4i", 0, 0.5, 0.1195], ["Rh", "4i", 0, 0.5, 0.3737], ["Pt", "1b", 0, 0, 0.5], ["Pt", "2g", 0, 0, 0.2479]], "relaxed_in": "r²SCAN", "starting_structure": "a calculated one from the Alexandria database"}, "values": {"magnetic_order": "antiferromagnetic", "kind_of_order_is_decided_in_this_method": true, "net_moment_μB_per_formula_unit": 0.0, "site_moments_μB": {"Co": [2.3, -2.3], "Rh1": [0.38, -0.38], "Rh3": [0.11, -0.11], "Rh4": [0.44, -0.44], "Rh5": [0.13, -0.13], "Pt2": [0.04, -0.04]}, "with_spin_orbit": {"sizes_of_spin_moments_μB": {"Co": 2.3, "Rh": {"from": 0.0, "to": 0.43}}}, "without_it_on_the_same_k_points": {"sizes_of_spin_moments_μB": {"Co": 2.3, "Rh": {"from": 0.0, "to": 0.44}}}, "list_of_orders": [{"order": "parallel spins", "energy_meV_per_magnetic_atom": 0}, {"order": "the ground state's order (spins opposed in none of the Co–Co pairs at 3.82 Å and all at 15.23 Å)", "energy_meV_per_magnetic_atom": 6.6}, {"order": "spins opposed in 1/4 of the Co–Co pairs at 3.82 Å and none at 15.23 Å", "energy_meV_per_magnetic_atom": 45}, {"order": "spins opposed in half of the Co–Co pairs at 3.82 Å and none at 15.23 Å", "energy_meV_per_magnetic_atom": 82}, {"order": "spins opposed in all of the Co–Co pairs at 3.82 Å and none at 15.23 Å", "energy_meV_per_magnetic_atom": 129}]}, "ground_state": {"method": "r²SCAN", "program": "dft", "energy_above_hull_meV_per_atom": 26}, "notes_on_the_results": {"notes": ["By their coarse meshes of k-points, the list's energies can be several meV off.", "Spins are parallel out to 13.78 Å, and opposed in all of the Co–Co pairs at 15.23 Å and in none at 15.29 Å. The spins form alternating (001) layers, 15.2 Å apart.", "This is the lowest state found from nine collinear starts. The list's distances and energies, per Co, are from rougher runs with fewer k-points, on the structure relaxed from parallel spins. With the full k-points, and relaxed only where that promised a gain, this state lies 5.3 meV per Co below parallel spins. Relaxing this order promised next to no gain, so its structure is the one to which the parallel start relaxed. The list leaves out further states, from +89 up."]}}